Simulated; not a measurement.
{"formula": "Ga7AlO12", "space_group": "P-1", "property": "point defect", "of": {"defect": "Mg on Ga's site", "site": ["Ga", "2i", 0.2768, 0.0415, 0.0368]}, "method": {"name": "r²SCAN supercell at one k-point, searched from several starting structures in PBEsol, relaxed in VASP, given its energies by single points in our DFT code, corrected for its size, and set against HSE06's band edges", "program": "VASP 6.6.1 for the supercells' structures, with our DFT code for their energies, our DFT code for the band edges and the permittivity, and pydefect 0.10.1 for the correction", "known_error": "Twenty-four acceptors' levels were 0.26 eV from measured ones on average, and mostly too deep, and localised holes were up to 0.8 eV too deep; formation energies were 0.5 eV off for Schottky and Frenkel pairs, nearly all in halides, and a like calculation of neutral oxygen vacancies was 0.8 eV off. All those tests but the oxygen vacancies' had VASP's energies for the supercells, and not our DFT code's. The cells weren't relaxed again in our DFT code, which would usually change the energies only slightly. A capture's relaxation and emission peak are more sensitive to that."}, "notes": ["The remaining notes are on the crystal's structure and ground state.", "The gap in r²SCAN is typically 20 to 30% too narrow, by our tests."], "caution": "Some of these results are doubtful; see the notes after them.", "structure": {"cell": {"a": 7.48, "b": 7.593, "c": 8.363, "alpha": 72.73, "beta": 75.3, "gamma": 67.4}, "sites": [["Ga", "2i", 0.0273, 0.291, 0.2881], ["Ga", "2i", 0.0935, 0.0899, 0.7048], ["Ga", "2i", 0.1635, 0.6586, 0.0444], ["Ga", "2i", 0.2259, 0.4576, 0.4614], ["Ga", "2i", 0.2768, 0.0415, 0.0368], ["Ga", "2i", 0.3427, 0.8434, 0.4545], ["Ga", "2i", 0.4102, 0.4113, 0.7969], ["Al", "2i", 0.4709, 0.21, 0.2102], ["O", "2i", 0.0376, 0.3103, 0.5267], ["O", "2i", 0.0516, 0.276, 0.0557], ["O", "2i", 0.1235, 0.8831, 0.618], ["O", "2i", 0.1249, 0.8677, 0.1315], ["O", "2i", 0.197, 0.4721, 0.6954], ["O", "2i", 0.2207, 0.4358, 0.2195], ["O", "2i", 0.2924, 0.0622, 0.2753], ["O", "2i", 0.3099, 0.0189, 0.8047], ["O", "2i", 0.3752, 0.6338, 0.3697], ["O", "2i", 0.3802, 0.6229, 0.878], ["O", "2i", 0.4496, 0.2231, 0.4359], ["O", "2i", 0.4619, 0.1936, 0.9779]], "relaxed_in": "r²SCAN", "starting_structure": "an ordered model of a disordered alloy, made by putting other elements into a structure from the Materials Project or the Crystallography Open Database and relaxing it with the learned potential PET-OMat"}, "values": {"host_band_gap_eV": 4.38, "stable_charges": [0, -1], "further_charges_may_be_stable": true, "transition_levels": [{"charges": "0/-1", "above_valence_band_eV": 1.28, "below_conduction_band_eV": 3.1, "kind": "hole localised at the defect"}], "formation_energy_with_fermi_level_at_valence_band_top_eV": {"+1": null, "0": 1.93, "-1": 3.21}, "formation_energy_with_fermi_level_in_mid_gap_eV": 1.02, "growth_for_these_energies": {"favours_the_defect": "most", "chemical_potentials_from_elements_at_0_K_eV": {"Mg": -5.29, "Ga": -3.57}, "in_equilibrium_with": ["O₂ gas at 1000 K and 1 bar", "solid Ga₂O₃ from the Materials Project", "solid MgGaAlO₄ from OQMD"]}, "unpaired_electrons": {"0": 1, "-1": 0}, "capture_of_a_carrier": {"charge_before": 0, "captures": "electron", "zero_phonon_line_eV": 3.1, "relaxation_energy_eV": 1.16, "mean_phonon_energy_meV": 57, "huang_rhys_factor": 20.2, "classical_barrier_to_nonradiative_capture_eV": 0.81, "emission_peak_if_radiative_eV": 1.94, "emission_width_at_300_K_eV": 0.68}}, "ground_state": {"method": "r²SCAN", "program": "our DFT code", "energy_above_hull_meV_per_atom": 2, "magnetic_order": "none"}, "notes_on_the_results": {"notes": ["Charges from +1 to −1 were calculated, in a supercell of 120 atoms whose images lie 9.7 Å apart. There, at one mean-value k-point, away from Γ, VASP relaxed ten defect structures with PBEsol, and then, with r²SCAN, the best at each charge that the defect held. A relaxation stops, often at its first step in the second functional, once it is predicted to gain under 4 meV more in the first or 8 meV in the second, and that gain is counted. One that runs out of steps may have up to 50 meV left. The size correction (after Kumagai and Oba) uses a static permittivity of 9.6 to 12.1 by axis. Of three sites it is on the one that is lowest at a charge of −1, by 0.33 and 0.33 eV in PBEsol. Its other charges were started only there, and on another site its levels may differ. Of the seven sites that Ga has, only three were calculated.", "Aligned by the mean electrostatic potential, HSE06's valence-band top lies 0.85 eV below r²SCAN's, and its conduction-band bottom 0.31 eV above r²SCAN's, whose gap is 3.21 eV with the supercell's settings. Unless it is said below, a deep level stays put while those edges move, so its depth changes by that edge's shift.", "The formation energies and levels are from single points in our DFT code with r²SCAN, at the same k-point, on the structures that VASP relaxed: the perfect cell's and the defect's at charges of +1, 0 and −1, and also as the trapped hole distorts it. The elements' energies are our DFT code's too, as the chemical potentials are. The structures, the spins, the orbitals that decide which states count and the relaxation that follows a capture are VASP's. So are r²SCAN's own gap and band edges above, and the energy by which the perfect crystal traps a carrier, which therefore compares only roughly with the energies here.", "At the level (0/−1) the hole is localised on a single O (one with 2 Ga and 1 Mg neighbours). Its energy is taken from the orbital that it empties, in the distorted cell with that orbital filled, since r²SCAN would spread it out, and moves with the valence-band top from r²SCAN to HSE06. It isn't known whether the defect can turn positive, since no starting structure put a second hole into the first one's distortion.", "At a charge of −1, it has 6 O at 1.98 to 2.14 Å, where Ga had 6 O at 1.93 to 2.08 Å. At a charge of 0 the defect has the localised hole. 80% of its orbital is on one O. The O's 2 bonds to Ga, of 1.80 to 1.90 Å, lengthen by between 0.10 and 0.13 Å, and its bond to Mg, of 2.02 Å, lengthens by 0.10 Å.", "These energies put the crystal 2 meV per atom above its competing phases of other formulas, which is within the functional's error, so it is taken as level with them, which narrows the chemical potentials' range or fixes them.", "At a charge of 0 the defect can capture an electron from the conduction-band bottom, which frees 3.10 eV. The atoms then move, by 2.4 amu^½ Å in mass-weighted distance, and give 1.16 eV to phonons, so the emission peaks at 1.94 eV. Of that relaxation, 0.32 eV is the correction for the cell's size, mostly for the ions' polarisation beyond it. The motion and its forces are only those within the cell. By the forces that set off that motion, the phonons' mean energy is 57 meV, and so the Huang–Rhys factor is 20. That makes the band 0.61 eV wide at half its height in the cold, and 0.68 eV at 300 K. The two states' parabolas cross 0.81 eV up, which is the classical barrier to capture without light. Any error in HSE06's gap passes into these energies. Stiff modes rule the phonons' mean energy, so the Huang–Rhys factor is a lower bound. In our tests in GaN, this method's emission peaks were 0.15 to 0.9 eV too low.", "By this method a hole also traps itself in the perfect crystal, by 0.63 eV, so no more than the rest of its depth binds it to the defect.", "O₂ is taken as no richer than at 1000 K and 1 bar, and all else is at 0 K. With the Fermi level less than 1.17 eV below the conduction-band bottom its energy is below zero, so it would form until it had pushed the Fermi level back.", "Only the nearest neighbours are listed, so longer bonds may be left out. HSE06 often makes so wide a gap too narrow, by a few tenths of an eV or, in the widest, by over 2 eV, so levels may lie further from one edge or both than is given, and one just inside the true gap may be missed. The edges' error also passes into the formation energies of charged states, and of those with a shallow or localised carrier.", "With two or more holes, this defect may have a lower structure than the search found, since two O atoms can then bond, and not every pair was tried. So the values that this is likeliest to change aren't given, and the others are for the structures that were found."]}, "run_times": {"this_property": ["Our DFT code, r²SCAN single point, 6 runs: from 16 s (40 atoms, 3×3×3 k-mesh) to 3.9 min (120 atoms, 1 k-point, spin-polarised) on 4 vCPUs, summing to 11 min.", "Our DFT code, HSE06 single point with band energies (40 atoms, 18 k-points, bands at 1 k-point): 4.1 min on 16 vCPUs (AMD EPYC).", "Our DFT code, r²SCAN single point with band energies (40 atoms, 48 k-points, bands at 4 k-points): 19 s on 16 vCPUs (AMD EPYC).", "Our DFT code, r²SCAN single point with band energies (40 atoms, 48 k-points, bands at 13 k-points): 63 s on 4 vCPUs (Intel Xeon).", "Our DFT code, r²SCAN DFPT Γ-point phonons, permittivity and Born charges with their ground state (40 atoms, 3×3×3 k-mesh, further k-points of its own for the field's response): 4.3 min on 16 vCPUs (AMD EPYC).", "pydefect, finite-size charge corrections, 19 runs: 2 to 6 s each on 4 vCPUs, summing to 56 s.", "Its runs, timed or not, include those on the perfect crystal, and any on an element, but not those behind its hull of competing phases."]}}